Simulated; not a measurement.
{"formula": "Ca8Rh2Cu", "space_group": "Cm", "property": "relaxed structure and formation energy", "method": {"name": "r²SCAN", "program": "dft", "known_error": "On alloys and other crystals with few anions or none in our tests, it missed measured formation enthalpies by 0.05 eV per atom and volumes by 1.5% on average. Its competing phases and elements may have used any of our builds. Put on one zero, their energies agreed within 0.13 meV per atom in nine of ten, but about one magnetic run in fifty ended in another state."}, "notes": ["A learned potential took the relaxation's first steps, and DFT finished it. No distortion of lower symmetry was looked for, except any that an order of spins or orbitals brings, so the crystal may be unstable against one.", "The hull is built from a list of measured and predicted phases of these elements, in the same method. Most of those were relaxed by a learned potential and then loosely by DFT, which in a few left the potential's cell as it was.", "In our tests the cohesive energies of 22 transition metals missed by 0.4 eV per atom on average, and a compound carries its elements' errors in proportion.", "The states at the Fermi level are averaged over about 0.1 eV.", "A label such as Ca1 counts that element's sites, in the structure's order.", "The formation energy is relative to fcc Ca, fcc Rh and fcc Cu.", "Our list of phases has no other structure of this formula, so none was compared."], "values": {"formation_energy_eV_per_atom": -0.168, "energy_above_hull_meV_per_atom": 77, "cohesive_energy_eV_per_atom": 3.03, "band_gap_eV": 0.0, "states_at_fermi_level_per_eV_per_atom": 0.53, "unenhanced_sommerfeld_coefficient_mJ_per_K2_per_mol_of_atoms": 1.25, "density_g_per_cm3": 2.97, "volume_Å3_per_atom": 29.98, "magnetic_order": "none", "dimensions_of_bonding": 3, "is_polar": true, "nearest_neighbours_Å": {"Ca–Rh": 2.85, "Ca–Cu": 3.07}, "neighbours": {"Ca1": "2 Rh at 3.02 Å, 1 Cu at 3.24 Å and 4 Ca (2 at 3.54, 1 at 3.68 and 1 at 3.82 Å)", "Ca2": "2 Rh at 3.03 Å (105° apart), 1 Cu at 3.35 Å and 10 Ca at 3.64 to 4.04 Å", "Ca3": "1 Cu at 3.08 Å, 2 Rh at 3.25 and 3.29 Å and 6 Ca at 3.53 to 3.73 Å", "Ca4": "2 Rh at 2.85 and 2.88 Å, 1 Cu at 3.16 Å and 7 Ca at 3.34 to 3.70 Å", "Ca5": "2 Rh at 2.87 and 2.89 Å, 1 Cu at 3.07 Å and 9 Ca at 3.34 to 3.96 Å", "Rh": "8 Ca at 2.85 to 3.29 Å [square antiprism]", "Cu": "8 Ca at 3.07 to 3.35 Å"}, "lowest_mixture_of_other_formulas": [{"formula": "Ca3Rh", "space_group": "Pnma", "share_of_atoms": 0.545, "formation_energy_eV_per_atom": -0.305, "structure_is_by_analogy": true}, {"formula": "Ca5Rh", "space_group": "Pnma", "share_of_atoms": 0.273, "formation_energy_eV_per_atom": -0.215, "structure_is_from": "the Materials Project"}, {"formula": "CaCu", "space_group": "P2_1/m", "share_of_atoms": 0.182, "formation_energy_eV_per_atom": -0.108, "structure_is_from": "the Materials Project"}], "energy_above_that_mixture_meV_per_atom": 77}, "structure": {"cell": {"a": 8.767, "b": 12.888, "c": 6.1, "beta": 106.85}, "sites": [["Ca", "2a", 0, 0, 0], ["Ca", "2a", 0.2595, 0, 0.594], ["Ca", "4b", 0.1251, 0.277, 0.7889], ["Ca", "4b", 0.3319, 0.3645, 0.3784], ["Ca", "4b", 0.4235, 0.1362, 0.1914], ["Rh", "4b", 0.1304, 0.1863, 0.2947], ["Cu", "2a", 0.6245, 0, 0.968]], "relaxed_in": "r²SCAN", "before_relaxation": {"source": "a calculated one from the Alexandria database", "space_group": "Cm", "cell": {"a": 8.83, "b": 13.032, "c": 6.054, "beta": 106.92}, "sites": [["Ca", "2a", 0, 0, 0], ["Ca", "2a", 0.2565, 0, 0.5963], ["Ca", "4b", 0.1228, 0.2742, 0.791], ["Ca", "4b", 0.3298, 0.3653, 0.3793], ["Ca", "4b", 0.422, 0.1353, 0.1942], ["Rh", "4b", 0.1287, 0.1865, 0.2973], ["Cu", "2a", 0.6226, 0, 0.9611]]}}, "notes_on_the_results": {"notes": ["No lower state came from starting with parallel or opposed spins."]}, "run_times": {"relaxation_and_ground_state": ["The learned potential PET-MAD, first guess at the structure, which DFT may not use (11 atoms): 11 s on 4 vCPUs (AMD EPYC).", "r²SCAN single point, 2 runs (11 atoms): 24 s (96 k-points, light settings) and 60 s (30 k-points, spin-polarised) on 4 vCPUs (AMD EPYC).", "r²SCAN single point, 12 runs (11 atoms): from 14 s to 30 s (both of those: 96 k-points, spin-polarised, light settings) on 16 vCPUs (AMD EPYC), summing to 4.2 min.", "r²SCAN relaxation (11 atoms, 135 k-points, 5 steps): 28 s on 16 vCPUs (AMD EPYC).", "r²SCAN single point with band energies (11 atoms, 150 k-points, bands at 219 k-points): 33 s on 16 vCPUs (AMD EPYC).", "Together these used 90 vCPU-minutes."]}}